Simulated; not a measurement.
{"formula": "Mg6Ag10In", "space_group": "P-31m", "property": "electric field gradients and quadrupole couplings", "method": {"name": "r²SCAN", "program": "dft", "known_error": "In our tests on 74 crystals, 83 quadrupole couplings of various elements lay typically 10% from the measured ones, and within 25% four times in five, though small ones can be far off."}, "notes": ["The gradients are for atoms at rest. Vzz is the tensor's principal value of largest size. A coupling is the size of eQVzz/h, for the isotope's tabulated quadrupole moment Q (Stone, IAEA, INDC(NDS)-0833, 2021). A site's number counts its element's sites in the structure's order.", "Spin–orbit coupling is left out, which can move the gradients at and beside In. In our tests it moved some heavy elements' by next to nothing, and Bi's in Bi₂Se₃ by over half."], "caution": "Some of these results are doubtful; see the notes after them.", "values": {"sites": {"Mg": {"Vzz_1e21_V_per_m2": 0.65, "asymmetry": 0.31, "isotope": "25Mg", "quadrupole_coupling_size_MHz": 3.11, "highest_NQR_line_MHz": 0.918}, "Ag1": {"Vzz_1e21_V_per_m2": -5.63, "asymmetry": 0.0}, "Ag2": {"Vzz_1e21_V_per_m2": -1.85, "asymmetry": 0.0}, "Ag3": {"Vzz_1e21_V_per_m2": -2.85, "asymmetry": 0.53}, "In": {"Vzz_1e21_V_per_m2": 7.1, "asymmetry": 0.0, "Vzz_axis": "along c", "isotope": "115In", "quadrupole_coupling_size_MHz": 132, "highest_NQR_line_MHz": 22.1}}}, "structure": {"cell": {"a": 8.012, "c": 5.643}, "sites": [["Mg", "6k", 0.3613, 0, 0.191], ["Ag", "2c", "1/3", "2/3", 0], ["Ag", "2d", "1/3", "2/3", 0.5], ["Ag", "6k", 0.2963, 0, 0.6718], ["In", "1a", 0, 0, 0]], "relaxed_in": "r²SCAN", "starting_structure": "a calculated one from the Alexandria database"}, "ground_state": {"method": "r²SCAN", "program": "dft", "energy_above_hull_meV_per_atom": 66, "magnetic_order": "none"}, "notes_on_the_results": {"notes": ["At In, a coarser mesh of k-points changes the gradient by 7%.", "By Löwdin's projections, In's p orbital along the axis of Vzz holds 0.99 electrons, and the two across it 1.16 each on average. These counts move charge from anions to cations, so they compare only between sites with like neighbours, and to about 0.03 electron. In our tests an imbalance of under 0.2 electron followed the gradient poorly.", "At Mg, Ag1, Ag2 and Ag3, a coarser mesh of k-points may change the gradient by up to a quarter, or by 0.04 × 10²¹ V/m² where it is small."]}, "run_times": {"this_property": ["r²SCAN single point with electric field gradients, 2 runs (17 atoms): 16 s (324 k-points) and 29 s (704 k-points) on 16 vCPUs (Intel Xeon).", "r²SCAN single point (17 atoms, 324 k-points): 35 s on 16 vCPUs (Intel Xeon).", "Together these used 21 vCPU-minutes."]}}